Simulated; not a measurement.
{"formula": "Mn2Pd3Pt3", "space_group": "Pmmm", "property": "plasma frequency and Fermi velocity", "method": {"name": "r²SCAN", "program": "The DFT code and BoltzTraP2 26.3.1", "known_error": "In our tests on 28 metals, its plasma frequencies missed the measured ones by 13% in the median and were mostly too high, most of all in the magnets Fe and FeSn, at 1.7 and 2.6 times the measured."}, "notes": ["BoltzTraP2 interpolated the bands from 14888 irreducible k-points. The sums over the Fermi surface are at 300 K, without spin–orbit coupling. The plasma frequency is Drude's, unscreened. All electrons are taken to have one mean free path λ, which isn't calculated. Correlations that make electrons heavier are left out.", "These are the figures of the magnetic order that is given, and can change much with that order.", "The remaining notes are on the crystal's structure and ground state.", "r²SCAN can give a metal moments that are too large, or that the real one lacks, and can choose the wrong order."], "structure": {"cell": {"a": 3.906, "b": 3.903, "c": 7.811}, "sites": [["Mn", "2q", 0, 0, 0.2495], ["Pd", "1e", 0, 0.5, 0], ["Pd", "2t", 0.5, 0.5, 0.2494], ["Pt", "1b", 0.5, 0, 0], ["Pt", "1d", 0.5, 0, 0.5], ["Pt", "1g", 0, 0.5, 0.5]], "relaxed_in": "r²SCAN", "starting_structure": "a calculated one from the Alexandria database"}, "values": {"plasma_frequency_eV": 4.05, "rms_fermi_velocity_1e5_m_per_s": 3.23, "resistivity_times_mean_free_path_1e-16_ohm_m2": 11.7, "lowest_plasma_frequency_eV": 2.81, "highest_plasma_frequency_eV": 4.56, "resistivity_times_mean_free_path_along_best_axis_1e-16_ohm_m2": 9.47, "resistivity_times_mean_free_path_along_worst_axis_1e-16_ohm_m2": 22.0}, "ground_state": {"method": "r²SCAN", "program": "dft", "energy_above_hull_meV_per_atom": 0, "magnetic_order": "antiferromagnetic"}, "notes_on_the_results": {"notes": ["The plasma frequency is 4.56 eV along a, 4.52 along b and 2.81 along c, with a root mean square of 4.05. On their own k-mesh, these sums have 0.89 states per eV and atom at the Fermi level.", "The resistivity times λ is 9.47 × 10⁻¹⁶ Ω m² along b, 9.55 along a and 22.0 along c, with a harmonic mean of 11.7."]}, "run_times": {"this_property": ["r²SCAN single point with band energies, 105 runs (16 atoms, 448 k-points, spin-polarised): from 42 s (bands at 74 k-points) to 1.7 min (bands at 297 k-points) on 16 vCPUs (AMD EPYC), summing to 2.4 h.", "BoltzTraP2, band interpolation and Boltzmann transport, 5 runs (16 atoms, 24 bands): from 5 s (74 irreducible k-points) to 55 s (2,775 irreducible k-points) on 4 vCPUs (Intel Xeon), summing to 88 s.", "BoltzTraP2, band interpolation and Boltzmann transport, 2 runs (16 atoms, 24 bands): 3.3 min (7,337 irreducible k-points) and 14 min (14,888 irreducible k-points) on 32 vCPUs (Intel Xeon).", "Together these used 48 vCPU-hours."]}}